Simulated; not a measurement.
{"formula": "Y2CdGe2", "space_group": "P4/mbm", "property": "vacancy", "of": {"defect": "Y vacancy", "charge": 0}, "method": {"name": "r²SCAN supercell, relaxed in a fixed cell", "program": "dft", "known_error": "In 25 pure metals the vacancy's energy was 0.3 eV from the measured one on average and up to 1.1 eV off; no alloy or metallic compound was checked, and of magnetic compounds only two oxides, whose O vacancies were 0.3 and 0.9 eV too high."}, "notes": ["It is in a supercell of 60 atoms that repeats every 10.3 Å.", "Its cell was run without spin, so no moment was looked for.", "In the compound the chemical potential of Y is at most its element's, and wherever it is lower, the vacancy costs less by as much."], "caution": "Some of these results are doubtful; see the notes after them.", "structure": {"cell": {"a": 7.296, "c": 4.198}, "sites": [["Y", "4g", 0.1789, 0.6789, 0], ["Cd", "2b", 0, 0, 0.5], ["Ge", "4h", 0.379, 0.879, 0.5]], "relaxed_in": "r²SCAN", "starting_structure": "a calculated one from the Materials Project"}, "values": {"formation_energy_with_its_atom_put_in_its_element_eV": 3.48, "the_same_with_no_atom_moved_eV": 3.62, "element_as": "hcp Y (space group P6_3/mmc, ferromagnetic in r²SCAN, unlike the real metal; the moments lower that metal by about 40 meV per Y atom)", "change_of_net_moment_muB": null}, "ground_state": {"method": "r²SCAN", "program": "dft", "energy_above_hull_meV_per_atom": 0, "magnetic_order": "none"}, "notes_on_the_results": {"notes": ["The energy with no atom moved is rough, since it adds the gain by relaxing as found on the relaxation's coarser k-points.", "Relaxing moves the nearest atoms: 6 Ge by 0.02 Å inwards on average; 4 Cd by 0.16 Å inwards.", "The final run's finer k-points lowered the vacancy's energy by 0.09 eV, which is included. A learned potential (PET-OMat) gave DFT its first guess, and found no other low minimum by pushing the atoms around this vacancy."]}, "run_times": {"this_property": ["The learned potential PET-OMat, relaxations of a supercell with a vacancy (59 atoms, 1 defect position): 22 s on 16 vCPUs (AMD EPYC).", "r²SCAN relaxation in a fixed cell, 2 runs (3×3×3 k-mesh): 66 s (60 atoms, 4 steps) and 78 s (59 atoms, 6 steps) on 16 vCPUs (Intel Xeon).", "r²SCAN single point, 3 runs: from 9 s (10 atoms, 162 k-points) to 1.7 min (59 atoms, 3×3×3 k-mesh) on 4 vCPUs, summing to 2.1 min.", "r²SCAN single point (59 atoms, 108 k-points): 3.7 min on 16 vCPUs (Intel Xeon).", "Together these used 1.9 vCPU-hours.", "Its runs, timed or not, include those on the perfect crystal, but not any shared ones behind its element's energy."]}}